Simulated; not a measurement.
{"formula": "C4H5N3", "space_group": "C2/c", "property": "electric field gradients and quadrupole couplings", "method": {"name": "r²SCAN+rVV10", "program": "dft", "known_error": "In our tests on 74 crystals, 83 quadrupole couplings of various elements lay typically 10% from the measured ones, and within 25% four times in five, though small ones can be far off."}, "notes": ["The gradients are for atoms at rest. Vzz is the tensor's principal value of largest size. A coupling is the size of eQVzz/h, for the isotope's tabulated quadrupole moment Q (Stone, IAEA, INDC(NDS)-0833, 2021). A site's number counts its element's sites in the structure's order.", "Our tests had no ²H, and no ¹⁴N in a molecule. Where water or a CH₃, NH₃ or NH₄ group turns, a measured coupling is an average, and can be far smaller.", "The remaining notes are on the crystal's structure and ground state.", "In a crystal of molecules, the gap in r²SCAN+rVV10 was typically 35 to 45% narrower than by G₀W₀ in our tests."], "caution": "Some of these results are doubtful; see the notes after them.", "values": {"sites": {"C1": {"Vzz_1e21_V_per_m2": -1.78, "asymmetry": 0.72}, "C2": {"Vzz_1e21_V_per_m2": 2.81, "asymmetry": 0.84}, "C3": {"Vzz_1e21_V_per_m2": 2.13, "asymmetry": 0.6}, "H1": {"Vzz_1e21_V_per_m2": 2.87, "asymmetry": 0.12, "isotope": "2H", "quadrupole_coupling_size_MHz": 0.198, "highest_NQR_line_MHz": 0.155}, "H2": {"Vzz_1e21_V_per_m2": 3.11, "asymmetry": 0.22, "isotope": "2H", "quadrupole_coupling_size_MHz": 0.215, "highest_NQR_line_MHz": 0.173}, "H3": {"Vzz_1e21_V_per_m2": 2.8, "asymmetry": 0.09, "isotope": "2H", "quadrupole_coupling_size_MHz": 0.194, "highest_NQR_line_MHz": 0.15}, "N1": {"Vzz_1e21_V_per_m2": -7.99, "asymmetry": 0.36, "Vzz_axis": "at 89° to the line to its nearest atom, an H", "isotope": "14N", "quadrupole_coupling_size_MHz": 3.95, "highest_NQR_line_MHz": 3.32}, "N2": {"Vzz_1e21_V_per_m2": -9.29, "asymmetry": 0.36, "Vzz_axis": "at 58° to its shortest bond (to C)", "isotope": "14N", "quadrupole_coupling_size_MHz": 4.59, "highest_NQR_line_MHz": 3.85}}}, "structure": {"cell": {"a": 7.455, "b": 10.02, "c": 6.499, "beta": 119.75}, "sites": [["C", "4e", 0, 0.0989, 0.25], ["C", "4e", 0, 0.3688, 0.25], ["C", "8f", 0.1382, 0.2928, 0.2089], ["H", "4e", 0, -0.0093, 0.25], ["H", "8f", 0.1162, 0.4455, 0.7461], ["H", "8f", 0.2503, 0.3422, 0.1739], ["N", "4e", 0, 0.503, 0.25], ["N", "8f", 0.1383, 0.1602, 0.2098]], "relaxed_in": "r²SCAN+rVV10", "starting_structure": "a measured one from the Crystallography Open Database"}, "ground_state": {"method": "r²SCAN+rVV10", "program": "dft", "energy_above_hull_meV_per_atom": 179, "magnetic_order": "none"}, "notes_on_the_results": {"notes": ["By Löwdin's projections, N1's p orbital along the axis of Vzz holds 1.69 electrons, and the two across it 1.29 each on average; N2's p orbital along the axis of Vzz holds 1.60 electrons, and the two across it 1.15 each on average. These counts move charge from anions to cations, so they compare only between sites with like neighbours, and to about 0.03 electron. In our tests such counts followed large changes of a gradient, but not always those of about 10%.", "Where the asymmetry is near 1, Vzz's sign and axis say little.", "The remaining notes are on the crystal's structure and ground state.", "Its volume ends 8% smaller than in the measured structure from which it began. The calculation leaves out thermal and zero-point expansion.", "Learned potentials relaxed some other structures of this formula and put them higher, and DFT didn't calculate them, so one may still be lower."]}, "run_times": {"this_property": ["r²SCAN+rVV10 single point with electric field gradients (24 atoms, 200 k-points): 7 s on 16 vCPUs (AMD EPYC).", "r²SCAN+rVV10 single point (24 atoms, 200 k-points): 9 s on 16 vCPUs (AMD EPYC).", "Together these used 4.3 vCPU-minutes."]}}